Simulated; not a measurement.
{"formula": "GaAlAs2", "space_group": "R3m", "property": "point defect", "of": {"defect": "interstitial As"}, "method": {"name": "r²SCAN supercell at one k-point, searched from several starting structures in PBEsol, corrected for its size, and set against HSE06's band edges", "program": "VASP 6.6.1, with our DFT code for the band edges and the permittivity, and pydefect 0.10.1 for the correction", "known_error": "This sort of defect wasn't checked systematically, but donors' levels deeper than 0.1 eV were 0.4 eV from measured ones on average, and anion vacancies' 0.6 eV, and localised holes were up to 0.8 eV too deep; formation energies were 0.5 eV off for Schottky and Frenkel pairs, nearly all in halides, and a like calculation of neutral oxygen vacancies was 0.8 eV off."}, "notes": ["Charges from +3 to −3 were calculated, in a supercell of 48 atoms whose images lie 10.6 Å apart. There, at one mean-value k-point, away from Γ, VASP relaxed 25 defect structures with PBEsol, and then, with r²SCAN, the best at each charge that the defect held. A relaxation stops, often at its first step in the second functional, once it is predicted to gain under 4 meV more in the first or 8 meV in the second, and that gain is counted. One that runs out of steps may have up to 50 meV left. The size correction (after Kumagai and Oba) uses a static permittivity of 11.7 to 11.8 by axis.", "The remaining notes are on the crystal's structure and ground state.", "The gap in r²SCAN is typically 20 to 30% too narrow, by our tests."], "caution": "Some of these results are doubtful; see the notes after them.", "structure": {"cell": {"a": 4.012, "c": 19.652}, "sites": [["Ga", "3a", 0, 0, 0], ["Al", "3a", 0, 0, 0.4995], ["As", "3a", 0, 0, 0.125], ["As", "3a", 0, 0, 0.6247]], "relaxed_in": "r²SCAN", "starting_structure": "a calculated one from the Materials Project"}, "values": {"host_band_gap_eV": 1.72, "stable_charges": [3, 1, 0, -1], "further_charges_may_be_stable": true, "transition_levels": [{"charges": "+3/+1", "above_valence_band_eV": 0.08, "below_conduction_band_eV": 1.63}, {"charges": "+1/0", "above_valence_band_eV": null, "below_conduction_band_eV": null}, {"charges": "0/-1", "above_valence_band_eV": 0.83, "below_conduction_band_eV": 0.88, "kind": "hole localised at the defect"}], "formation_energy_with_fermi_level_at_valence_band_top_eV": {"+3": 3.09, "+2": 3.25, "+1": 3.26, "0": 3.69, "-1": 4.52}, "formation_energy_with_fermi_level_in_mid_gap_eV": 3.66, "growth_for_these_energies": {"favours_the_defect": "most", "chemical_potentials_from_elements_at_0_K_eV": {"As": 0.0}, "in_equilibrium_with": ["elemental As"]}, "opposite_growth": {"chemical_potentials_from_elements_at_0_K_eV": {"As": -0.91}, "in_equilibrium_with": ["elemental Ga", "solid AlAs from the Materials Project"], "adds_to_formation_energy_eV": 0.91}, "unpaired_electrons": {"+3": 0, "+1": 0, "0": 1, "-1": 0}}, "ground_state": {"method": "r²SCAN", "program": "our DFT code", "energy_above_hull_meV_per_atom": 3, "magnetic_order": "none"}, "notes_on_the_results": {"notes": ["Aligned by the mean electrostatic potential, HSE06's valence-band top lies 0.20 eV below r²SCAN's, and its conduction-band bottom 0.19 eV above r²SCAN's, whose gap is 1.32 eV with the supercell's settings. Unless it is said below, a deep level stays put while those edges move, so its depth changes by that edge's shift.", "The level (+3/+1) takes more than one electron at once, but there the charge +2 lies 0.08 eV higher, so near that a negative U isn't shown. The level (+1/0) isn't settled, since if the localised hole comes out too deep, it comes out too near the valence band. The crossing (+1/−1) doesn't depend on that, and lies 0.63 eV above the valence-band top. At the level (0/−1) the hole is localised on and around one As (one with 3 Al neighbours). Its energy is taken from the orbital that it empties, in the distorted cell with that orbital filled, since r²SCAN would spread it out, and moves with the valence-band top from r²SCAN to HSE06. In our tests holes that spread this far over their neighbours came out 0.2 to 0.3 eV too deep in a cell of the usual size.", "At a charge of −1, it has 3 Al at 2.31 to 2.54 Å and 1 As at 2.43 Å, and one As atom has moved 1.3 Å away from it. At a charge of +1, it has 2 Al at 2.31 to 2.70 Å and 2 As at 2.38 to 2.61 Å, and one Al atom has moved 0.9 Å away from it. At a charge of +3, it has 1 Ga at 2.67 Å, 3 Al at 2.67 to 2.71 Å and 6 As at 2.72 to 2.94 Å. At a charge of 0 the defect has the localised hole. 30% of its orbital is on one As, with 26% on another As nearby. The first As's 3 bonds to Al, of 2.31 to 2.54 Å, lengthen by between 0.04 and 0.08 Å.", "These energies put the crystal 3 meV per atom above its competing phases of other formulas, which is within the functional's error, so it is taken as level with them, which narrows the chemical potentials' range or fixes them.", "The following capture's numbers are only for information, and aren't settled, since the carrier is loosely trapped, and in GaN such a one's emission came out 0.8 eV too low. At a charge of 0 the defect can capture an electron from the conduction-band bottom, which frees 0.88 eV. The atoms then move, by 1.3 amu^½ Å in mass-weighted distance, and give 0.16 eV to phonons, so the emission peaks at 0.72 eV. Of that relaxation, 0.04 eV is the correction for the cell's size, mostly for the ions' polarisation beyond it. The motion and its forces are only those within the cell. By the forces that set off that motion, the phonons' mean energy is 34 meV, and so the Huang–Rhys factor is 4.7. That makes the band 0.17 eV wide at half its height in the cold, and 0.23 eV at 300 K. The two states' parabolas cross 0.83 eV up, which is the classical barrier to capture without light. Any error in HSE06's gap passes into these energies.", "That near the valence-band top, and at so high a charge, (+3/+1) may not lie in the gap at all, given the error of the correction for the cell's size. The search stops at a charge of +3, though the defect has more electrons to lose. So a level may be missing, and the formation energy too high where the Fermi level is low.", "These numbers aren't settled, and are only for information. Counted from the valence-band top, the runs put the level (+1/0) at 0.43 eV.", "With the Fermi level at the valence-band top, the formation energy is 7.29 eV at a charge of −2 and 10.56 eV at −3. By these runs those charges are never stable, and in a larger cell the defect may not keep them.", "The size correction reaches 1.8 eV, so the energy at a charge of +3 is less sure. The level (+3/+1) lies inside r²SCAN's own valence band, and would leave the gap if it moved with that edge to HSE06's. The charge 0 is stable by only 0.20 eV, which is within this method's error, so it may not be stable at all. Only its likeliest places were calculated, so a lower one may have been missed. Only the nearest neighbours are listed, so longer bonds may be left out."]}, "run_times": {"this_property": ["Our DFT code, r²SCAN single point (4 atoms, 108 k-points): 4 s on 4 vCPUs (AMD EPYC).", "Our DFT code, HSE06 single point with band energies (4 atoms, 196 k-points, bands at 1 k-point): 27 s on 16 vCPUs (AMD EPYC).", "Our DFT code, r²SCAN single point with band energies (4 atoms, 196 k-points, bands at 4 k-points): 8 s on 4 vCPUs (AMD EPYC).", "Our DFT code, r²SCAN DFPT Γ-point phonons, permittivity and Born charges with their ground state (4 atoms, 256 k-points, 864-point k-mesh for the density and further k-points of its own for the field's response): 47 s on 4 vCPUs (AMD EPYC 9R45).", "pydefect, finite-size charge corrections, 34 runs: 2 to 3 s each on 4 vCPUs, summing to 72 s.", "Its runs, timed or not, include those on the perfect crystal, and any on an element, but not those behind its hull of competing phases."]}}